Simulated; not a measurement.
{"formula": "MgHgCd2Se4", "space_group": "I-42m", "property": "refractive index and optical absorption", "method": {"name": "r²SCAN+rVV10 by independent particles, moved to HSE06's gap, without excitons, local fields, phonons or spin–orbit coupling", "program": "dft", "known_error": "In our tests on 54 crystals with direct gaps over 1.2 eV, it missed the refractive index measured below the gap by 3% on average, while Abbe numbers were about a quarter too high, and absorption near the edge was often only half the measured."}, "notes": ["The onsets share the error of HSE06's gap. In our tests on 150 semiconductors to which it gave 1 to 4 eV, HSE06 missed the measured gap by 0.3 eV on average, and was up to about 1 eV too narrow in ionic ones.", "The remaining notes are on the crystal's structure and ground state.", "Without spin–orbit coupling, a narrow gap in r²SCAN+rVV10 of a compound of Sb, Te, Hg or Tl can be too wide as well as too narrow.", "With spin–orbit coupling a gap in r²SCAN+rVV10 is usually too narrow, so it needn't be nearer the real one than the gap without."], "caution": "Some of these results are doubtful; see the notes after them.", "values": {"refractive_index_at_long_wavelengths": 2.5, "electronic_permittivity": 6.25, "refractive_index_at_589_nm": 2.75, "refractive_index_at_589_nm_by_polarisation": {"across c": 2.75, "along c": 2.74}, "birefringence_at_long_wavelengths": 0.008, "birefringence_at_589_nm": 0.011, "abbe_number": null, "onset_of_direct_absorption_at_1_per_μm_eV": 1.63, "onset_above_band_gap_eV": 0.03, "onset_of_direct_absorption_at_10_per_μm_eV": 2.83, "direct_absorption_at_589_nm_per_μm": 5.5, "efficiency_of_an_ideal_solar_cell_0.5_μm_thick_by_direct_absorption_percent": 29.0}, "structure": {"cell": {"a": 6.058, "c": 12.169}, "sites": [["Mg", "2a", 0, 0, 0], ["Hg", "2b", 0, 0, 0.5], ["Cd", "4d", 0, 0.5, 0.25], ["Se", "8i", 0.2423, 0.2423, 0.1232]], "relaxed_in": "r²SCAN+rVV10", "starting_structure": "a calculated one from the Alexandria database"}, "ground_state": {"method": "r²SCAN+rVV10", "program": "dft", "energy_above_hull_meV_per_atom": 18, "magnetic_order": "none"}, "notes_on_the_results": {"notes": ["Every transition is moved up by 0.49 eV, which makes the least direct gap 1.61 eV, as in HSE06. That is also its band gap.", "The transition across r²SCAN+rVV10's least direct gap, at Γ, is allowed: its Kane energy 2|p|²/m is 9.1 eV, as a mean over polarisations (9.2 across c and 9.0 along c). That is summed over the 3 transitions within about 0.03 eV of the lowest.", "The polarisations' onsets lie close together: their spread, from where one reaches 1 per μm to where all do, is 0.01 eV.", "Up to 9 eV, the mean ε₂, smoothed, has peaks of 6.9 at 3.7 eV, 8.2 at 6.0 eV and 7.7 at 8.0 eV.", "Light of 589 nm lies above the direct gap, so the index there is the real part of a complex one, which we haven't tested and which can change fast with the wavelength. The mean index doesn't rise from 656 nm to 486, where it is 2.77 and 2.76, so it has no Abbe number.", "Sunlight (AM1.5G) offers 25.3 mA/cm² above the band gap of 1.61 eV, of which a film 500 nm thick on a mirror, with no reflection at its front, absorbs 24.2. With only the radiative loss of a perfect absorber with that gap, a film's efficiency would be 29.0%.", "Spin–orbit coupling, which is left out, narrows the least direct gap by 0.13 eV, and may move the onsets by as much."]}, "run_times": {"this_property": ["HSE06 single point (8 atoms, 75 k-points): 28 s on 16 vCPUs (AMD EPYC).", "r²SCAN+rVV10 single point with independent-particle optics, 2 runs (8 atoms, 75 k-points): 22 s (1 k-point for the optics, 13 empty bands) and 1.9 min (41 empty bands) on 4 vCPUs (AMD EPYC).", "Together these used 17 vCPU-minutes."]}}